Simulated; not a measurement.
{"formula": "La2Cu3ZnAl4", "space_group": "P-4m2", "property": "optical response and colour of a metal", "method": {"name": "r²SCAN", "program": "dft", "known_error": "In our tests on 21 metals, its reflectance near 633 nm missed the measured one by 4 percentage points in the median, but by 19 to 28 in copper, TiN and AuAl₂, and in an earlier test by 38 in VN."}, "notes": ["The spectrum is that of independent particles, without local fields or spin–orbit coupling. The free electrons' damping isn't calculated, but taken as 0.1 eV. The transitions between bands are smeared by 0.1 eV, and their lifetimes, which would smooth peaks and dips, are left out.", "A reflectance is a flat surface's at normal incidence, and the colour is that of its mirror reflection in daylight. They and ε are means over polarisations. The film is free-standing and has that mean ε, and the sunlight is AM1.5G. The sphere is far smaller than the wavelength, and a value for a range is a mean over photon energy. The dip is the lowest clear local minimum from 390 to 750 nm, and its place is only rough.", "r²SCAN puts the filled d bands of Cu too high, so any transitions from them begin too low, in a true metal by some tenths of an eV. r²SCAN misplaces the f levels of La, so the transitions from or to them are unreliable.", "The lowest plasmon is taken as the first energy at which ε₁ rises through zero with an ε₂ under 2, or under 5 if that zero is sharp. The strongest peak of energy loss can lie far higher. Over 8 eV ε₁ often grazes zero, so the plasmon can be many eV wide, and another zero could have counted. Its energy hasn't been tested against measurement."], "values": {"unscreened_plasma_energy_of_free_electrons_eV": 4.5, "least_unscreened_plasma_energy_over_polarisations_eV": 3.58, "polarisation_of_plasmon_and_onset": "across c", "lowest_plasmon_eV": 13.15, "interband_onset_eV": null, "reflectance_percent": {"450 nm": 53, "550 nm": 51, "633 nm": 47, "650 nm": 47}, "permittivity_at_633_nm": {"ε1": 1.3, "ε2": 15}, "dip_in_reflectance": {"wavelength_nm": 660, "reflectance_percent": 47}, "interband_ε2": {"0.5 eV": 67, "0.75 eV": 39, "1 eV": 29, "1.25 eV": 20, "1.5 eV": 16, "2 eV": 15, "3 eV": 11, "5 eV": 9.5}, "colour_CIELAB": {"L*": 76, "a*": -1, "b*": -2, "C*": 3}, "sunlight_absorbed_by_an_opaque_piece_percent": 39, "daylight_through_a_10_nm_film_percent": 27, "width_of_hyperbolic_range_eV": 0.0, "absorption_of_a_small_sphere_in_water_um2_per_um3": {"400 to 700 nm": 18, "700 to 1350 nm": 7.1}, "mean_interband_ε2_from_800_to_2500_nm": 31}, "structure": {"cell": {"a": 4.298, "c": 10.274}, "sites": [["La", "2g", 0, 0.5, 0.2482], ["Cu", "1a", 0, 0, 0], ["Cu", "2g", 0, 0.5, 0.6264], ["Zn", "1b", 0.5, 0.5, 0], ["Al", "1c", 0.5, 0.5, 0.5], ["Al", "1d", 0, 0, 0.5], ["Al", "2g", 0, 0.5, 0.8676]], "relaxed_in": "r²SCAN", "starting_structure": "a calculated one from the Alexandria database"}, "ground_state": {"method": "r²SCAN", "program": "dft", "energy_above_hull_meV_per_atom": 31, "magnetic_order": "none"}, "notes_on_the_results": {"notes": ["The free electrons' plasma energy is 4.50 eV (4.9 across c and 3.6 along c). The plasmon is given for light polarised across c, where the crystal conducts best. That polarisation's ε₁ first rises through zero at 1.78 eV, but with an ε₂ of 13 that is too damped to count as a plasmon. The lowest zero that is sharp, or has little loss, is the plasmon at 13.15 eV.", "Up to 8 eV, the mean ε₂ of the transitions between bands has a local peak of 17 at 2.2 eV. For light polarised across c, the ε₂ of the transitions between bands is already over 1 at 0.3 eV, the lowest energy that is looked at, so no onset is given. A clear window, in which it stays under 1 just above the plasmon, is looked for only where the plasmon lies under 5 eV.", "At 633 nm, by axis, ε is 2.5 + 17i across c and −1.2 + 10i along c. Depending on the polarisation, it reflects 49% across c and 45% along c, a contrast of 3 points by the unrounded values.", "The absorption of a small sphere of it in water has no strong, clear peak between 0.5 and 5 eV, but rises to 54 μm² per μm³ by 5 eV. The sphere's plasmon needs ε₁ near −3.5 and a small ε₂.", "From 2.18 eV to 2.81 eV, ε₁ is negative for one polarisation and positive for another, and that is the widest of several such stretches. But to count as hyperbolic it has to be larger in size than ε₂ in both, and no such range is 0.05 eV wide. Within that stretch it comes nearest at 2.52 eV, where ε is −3.4 + 15i across c and 2.7 + 12i along c."]}, "run_times": {"this_property": ["r²SCAN single point with independent-particle optics (10 atoms, 294 k-points, 147-point k-mesh for the optics, 134 bands, k·p interpolation between the k-points): 68 s on 4 vCPUs (AMD EPYC)."]}}